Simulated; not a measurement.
{"formula": "Nd10OSe14", "space_group": "I4_1/acd", "property": "relaxed structure and ground state", "method": {"name": "vdW-DF2", "program": "VASP 6.6.1", "in_general": "The crystal is relaxed with density functional theory in VASP, a plane-wave PAW code, using vdW-DF2, a nonlocal van der Waals functional, with spin. DFT starts from a learned potential's guess (PET-MAD or PET-OMat) where that lies near the starting structure, and from the starting structure too where the guess goes far. A few collinear magnetic orders are tried wherever a moment survives, and the relaxation keeps the starting symmetry unless such an order lowers it. All this is at 0 K, for perfectly ordered crystals, without zero-point energy, spin–orbit coupling or a Hubbard U. VASP gives the energies, forces and stresses, and our own optimiser moves the atoms and the cell, with the stress corrected for the finite cutoff.", "caveats": ["Holding 4f in the core can leave false steps in formation energy against La and Lu, which keep it in the valence. We haven't measured them in vdW-DF2. A frozen 4f shell overstates the lanthanides' contraction. In our r²SCAN tests against measured cells, insulators' volumes were typically 2% too large with Pr or Nd and 1 to 2% too small with Dy to Tm, against 0.5% too large with Y, La or Lu.", "Our PAW files hold the 4f electrons of Nd in the core, as those of a trivalent ion, so its 4f moments and levels are left out unless a method treats that shell by name."]}, "notes": ["Nd is calculated as trivalent, with its 4f electrons held in the core, so their moment and levels are left out.", "Holding 4f in the core can leave false steps in formation energy against La and Lu, which keep it in the valence. We haven't measured them in vdW-DF2. A frozen 4f shell overstates the lanthanides' contraction. In our r²SCAN tests against measured cells, insulators' volumes were typically 2% too large with Pr or Nd and 1 to 2% too small with Dy to Tm, against 0.5% too large with Y, La or Lu."], "values": {"volume_Å3_per_atom": 28.1, "density_g_per_cm3": 6.06, "formation_energy_eV_per_atom": -2.045, "band_gap_eV": 1.47, "least_direct_gap_eV": 1.49, "magnetic_order_without_4f_moments": "none"}, "structure": {"origin_choice": 2, "cell": {"a": 16.182, "c": 21.465}, "sites": [["Nd", "16f", 0.1349, 0.3849, 0.125], ["Nd", "32g", 0.0063, 0.1218, 0.8098], ["Nd", "32g", 0.1268, 0.0283, 0.0472], ["O", "8a", 0, 0.25, 0.375], ["Se", "16e", 0.348, 0, 0.25], ["Se", "32g", 0.0249, 0.1179, 0.5043], ["Se", "32g", 0.0377, 0.0698, 0.1724], ["Se", "32g", 0.1528, 0.0741, 0.9057]], "relaxed_in": "vdW-DF2", "starting_structure": "a measured one from the Crystallography Open Database", "before_relaxation": {"space_group": "I4_1/acd", "origin_choice": 2, "cell": {"a": 15.598, "c": 20.629}, "sites": [["Nd", "16f", 0.1338, 0.3838, 0.125], ["Nd", "32g", 0.0046, 0.1208, 0.8093], ["Nd", "32g", 0.1296, 0.0269, 0.0474], ["O", "8a", 0, 0.25, 0.375], ["Se", "16e", 0.354, 0, 0.25], ["Se", "32g", 0.0225, 0.1188, 0.5024], ["Se", "32g", 0.0388, 0.0706, 0.1716], ["Se", "32g", 0.157, 0.0711, 0.9073]]}}, "measured": ["The calculation began from the structure of COD 1508489 (Weber et al., Crystals, 2012, doi:10.3390/cryst2031136)."], "notes_on_the_results": {"notes": ["Relaxed Nd₁₀OSe₁₄: space group I4_1/acd, 100 atoms in the primitive cell, 28.10 Å³ per atom, 6.06 g/cm³", "Neighbours: Nd1 has 8 Se (2 at 3.06, 4 at 3.14 and 2 at 3.28 Å). Nd2 has 1 O at 2.51 Å and 7 Se at 2.97 to 3.61 Å [1 more Se at 4.21 Å]. Nd3 has 8 Se (7 at 3.00 to 3.19 and 1 at 3.78 Å). O has 4 Nd at 2.51 Å. Se1 has 6 Nd (2 at 3.03, 2 at 3.28 and 2 at 3.33 Å). Se2 has 5 Nd (4 at 2.97 to 3.14 and 1 at 3.61 Å). Se3 has 5 Nd at 3.06 to 3.20 Å. Se4 has 6 Nd (5 at 3.07 to 3.23 and 1 at 3.78 Å). The shortest Nd–Nd distance is 3.98 Å.", "Formation energy: −2.045 eV per atom, from double hcp Nd (space group P6_3/mmc), O₂ molecules and trigonal Se (space group P3_121).", "Magnetism: no moments survive from a start with parallel spins. Nd's 4f moment is left out, since its 4f electrons are held in the core.", "Band gap (vdW-DF2): 1.47 eV, indirect, from Γ to a point near k = (0, 0, 0.33). At their nearest, the two edges' k-points lie 0.10 Å⁻¹ apart. The least direct gap is 1.49 eV, at Γ. Here k is in the reciprocal axes of the conventional cell."]}, "run_times": {"this_calculation": ["The learned potential PET-OMat, first guess at the structure, which DFT may not use (100 atoms): 11 s on 4 vCPUs (AMD EPYC).", "VASP, vdW-DF2 single point, 2 runs (100 atoms): 35 min (4 k-points, spin-polarised, light settings) and 39 min (2×2×2 k-mesh) on 32 vCPUs (AMD EPYC).", "The learned potential PET-OMat, finite-difference Hessian to precondition DFT's relaxation (100 atoms): 18 s on 4 vCPUs (AMD EPYC).", "VASP, vdW-DF2 relaxation (100 atoms, 4 k-points, 4 steps): 91 min on 32 vCPUs (AMD EPYC).", "VASP, vdW-DF2 single point with band energies (100 atoms, 4 k-points, bands at 39 k-points): 2.4 h on 32 vCPUs (Intel Xeon).", "Together these used 165 vCPU-hours."]}}